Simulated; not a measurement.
{"formula": "Na3LiSb2Se6", "space_group": "C2/m", "property": "relaxed structure and formation energy", "method": {"name": "r²SCAN", "program": "dft", "known_error": "On compounds other than oxides and halides in our tests, it missed measured formation enthalpies by 0.06 eV per atom and volumes by 1.6% on average. Its competing phases and elements may have used any of our builds. Put on one zero, their energies agreed within 0.13 meV per atom in nine of ten, but about one magnetic run in fifty ended in another state."}, "notes": ["A learned potential took the relaxation's first steps, and DFT finished it. No distortion of lower symmetry was looked for, except any that an order of spins or orbitals brings, so the crystal may be unstable against one.", "The values with spin–orbit coupling rest on a further run, with no atom moved. All the others leave it out.", "The hull is built from a list of measured and predicted phases of these elements, in the same method. Most of those were relaxed by a learned potential and then loosely by DFT, which in a few left the potential's cell as it was.", "The states at the Fermi level are averaged over about 0.1 eV.", "A label such as Na1 counts that element's sites, in the structure's order.", "Our list of phases has no other structure of this formula, so none was compared."], "values": {"formation_energy_eV_per_atom": -0.805, "energy_above_hull_meV_per_atom": 48, "cohesive_energy_eV_per_atom": 2.89, "band_gap_eV": 0.0, "states_at_fermi_level_per_eV_per_atom": 0.41, "unenhanced_sommerfeld_coefficient_mJ_per_K2_per_mol_of_atoms": 0.98, "density_g_per_cm3": 4.57, "volume_Å3_per_atom": 24.01, "magnetic_order": "none", "formation_energy_with_spin_orbit_eV_per_atom": -0.802, "band_gap_with_spin_orbit_eV": 0.0, "states_at_fermi_level_with_spin_orbit_per_eV_per_atom": 0.41, "dimensions_of_bonding": 3, "is_polar": false, "nearest_neighbours_Å": {"Sb–Se": 2.77, "Li–Se": 2.79, "Na–Se": 2.95}, "neighbours": {"Na1": "6 Se (2 at 2.97 and 4 at 3.01 Å) [NaSe₆ octahedron, angles 83 to 97°]", "Na2": "6 Se (2 at 2.95, 2 at 3.01 and 2 at 3.03 Å) [NaSe₆ octahedron, angles 83 to 99°]", "Li": "6 Se (4 at 2.79 and 2 at 2.82 Å) [LiSe₆ octahedron]", "Sb": "6 Se (2 at 2.77, 2 at 2.78 and 2 at 2.79 Å) [SbSe₆ octahedron]", "Se1": "2 Sb at 2.79 Å, 1 Li at 2.82 Å and 3 Na (1 at 2.97 and 2 at 3.03 Å)", "Se2": "2 Sb at 2.77 and 2.78 Å, 1 Li at 2.79 Å and 3 Na (1 at 2.95 and 2 at 3.01 Å)"}, "shortest_distances_of_other_pairs_Å": {"Na–Na": 3.92, "Li–Sb": 3.98, "Sb–Sb": 3.98}, "lowest_mixture_of_other_formulas": [{"formula": "NaSbSe2", "space_group": "C2/c", "share_of_atoms": 0.583, "formation_energy_eV_per_atom": -0.758, "structure_is_by_analogy": true}, {"formula": "Na3SbSe4", "space_group": "I-43m", "share_of_atoms": 0.167, "formation_energy_eV_per_atom": -0.884, "structure_is_from": "the Materials Project"}, {"formula": "Li2Se", "space_group": "Fm-3m", "share_of_atoms": 0.125, "formation_energy_eV_per_atom": -1.429, "structure_is_from": "the Materials Project"}, {"formula": "NaSe2", "space_group": "I-42d", "share_of_atoms": 0.125, "formation_energy_eV_per_atom": -0.685, "structure_is_from": "the Materials Project"}], "energy_above_that_mixture_meV_per_atom": 48}, "structure": {"cell": {"a": 6.887, "b": 11.934, "c": 7.382, "beta": 108.26}, "sites": [["Na", "2a", 0, 0, 0], ["Na", "4g", 0, 0.3283, 0], ["Li", "2d", 0, 0.5, 0.5], ["Sb", "4h", 0, 0.1666, 0.5], ["Se", "4i", 0.2395, 0, 0.7283], ["Se", "8j", 0.242, 0.3323, 0.7233]], "relaxed_in": "r²SCAN", "before_relaxation": {"source": "a calculated one from the Alexandria database", "space_group": "C2/m", "cell": {"a": 6.943, "b": 12.028, "c": 7.464, "beta": 108.21}, "sites": [["Na", "2a", 0, 0, 0], ["Na", "4g", 0, 0.3258, 0], ["Li", "2d", 0, 0.5, 0.5], ["Sb", "4h", 0, 0.1662, 0.5], ["Se", "4i", 0.2408, 0, 0.7267], ["Se", "8j", 0.2398, 0.3337, 0.7207]]}}, "notes_on_the_results": {"notes": ["Through its 6 Se, each Na shares edges with 6 Na, 2 Li and 4 Sb, and corners with 2 Li and 4 Sb. Through its 6 Se, Li shares edges with 6 Na and 6 Sb, and corners with 6 Na. Through its 6 Se, Sb shares edges with 6 Na, 3 Li and 3 Sb, and corners with 6 Na.", "The formation energy is relative to bcc Na, bcc Li, rhombohedral Sb and trigonal Se.", "No moments survive from a start with parallel spins."]}, "run_times": {"relaxation_and_ground_state": ["The learned potential PET-MAD, first guess at the structure, which DFT may not use (12 atoms): 13 s on 4 vCPUs (AMD EPYC).", "r²SCAN single point, 2 runs (12 atoms): 19 s (5×5×5 k-mesh, light settings) and 20 s (32 k-points, spin-polarised) on 4 vCPUs (Intel Xeon).", "r²SCAN single point, 2 runs (12 atoms): 8 s (5×5×5 k-mesh, spin-polarised, light settings) and 14 s (7×7×7 k-mesh) on 16 vCPUs (Intel Xeon).", "r²SCAN relaxation (12 atoms, 135 k-points, 6 steps): 14 s on 16 vCPUs (Intel Xeon).", "r²SCAN single point with band energies (12 atoms, 180 k-points, bands at 227 k-points): 20 s on 16 vCPUs (Intel Xeon).", "r²SCAN single point with density of states (12 atoms, 80 k-points, 640-point k-mesh for the density of states): 11 s on 16 vCPUs (Intel Xeon).", "r²SCAN+SOC single point with density of states (12 atoms, 80 k-points, 640-point k-mesh for the density of states): 56 s on 16 vCPUs (Intel Xeon).", "Together these used 36 vCPU-minutes."]}}